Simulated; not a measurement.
{"formula": "LaCoGe3", "space_group": "I4mm", "property": "the elastic constants, and the bulk, shear and Young's moduli, in a hybrid", "method": {"name": "small strains in a hybrid, starting from the crystal as relaxed in B3LYP", "program": "dft", "run_in": "B3LYP", "as_run": ["The DFT code strained the relaxed crystal in B3LYP. Its stresses are corrected for a coarse k-mesh by runs of r²SCAN. r²SCAN has next to no gap there, so a second coarse mesh checks that correction. With unscreened exchange a metal's shear constants may be further off."], "in_general": "The crystal is strained slightly along each independent direction, in the hybrid that relaxed it and its own magnetic order. Each cell's atoms are relaxed on a coarse k-mesh, and r²SCAN's change of stress on a fine one corrects for that, except in a magnetic or correlated insulator, or where a strain nearly closes r²SCAN's gap. The moduli are Hill's means at 0 K. The DFT code relaxes the crystal and each strained cell's atoms, and gives the stresses. Our own scripts combine them and fit the constants.", "caveats": ["Those differ slightly, which adds to the error of any difference between the runs, and can by itself fail a check."]}, "caution": "Some of these results are doubtful; see the notes after them.", "values": {"bulk_modulus_in_GPa": 90, "shear_modulus_in_GPa": 54, "Young's_modulus_in_GPa": 134}, "structure": {"cell": {"a": 4.402, "c": 9.987}, "sites": [["La", "2a", 0, 0, 0], ["Co", "2a", 0, 0, 0.3287], ["Ge", "2a", 0, 0, 0.56], ["Ge", "4b", 0, 0.5, 0.239]], "relaxed_in": "B3LYP", "starting_structure": "a measured one from the Crystallography Open Database"}, "notes_on_the_results": {"notes": ["The DFT code strained the relaxed crystal in B3LYP. Its stresses are corrected for a coarse k-mesh by runs of r²SCAN. r²SCAN has next to no gap there, so a second coarse mesh checks that correction. With unscreened exchange a metal's shear constants may be further off.", "Elastic constants in GPa (atoms relaxed under strains of about 2%, x along a and y in the plane of a and b): C₁₁ = 170, C₁₂ = 54.2, C₁₃ = 50.3, C₃₃ = 159, C₄₄ = 47.8, C₆₆ = 59.8.", "A polycrystal, by Hill's mean: bulk modulus 89.8 GPa, shear modulus 53.7 GPa, Young's modulus 134 GPa, Poisson's ratio 0.25.", "With 243 k-points on the coarse mesh in place of 147, the bulk and shear moduli are 89.9 and 51.0 GPa, and single strains' stiffnesses move by up to 9%.", "Held at B3LYP's lattice and not its own, and with its atoms relaxed, r²SCAN gives a bulk modulus of 84.6 GPa and a shear modulus of 52.1 GPa."], "on_the_method": {"caveats": ["With 243 k-points on the coarse mesh in place of 147, the bulk and shear moduli are 89.9 and 51.0 GPa, and single strains' stiffnesses move by up to 9%."]}}, "run_times": {"this_calculation": ["r²SCAN relaxation in a fixed cell for the elastic constants, 5 runs (5 atoms, 15×15×15 k-mesh): from 77 s (4 steps) to 5.2 min (6 steps) on 16 vCPUs, summing to 12 min.", "B3LYP relaxation in a fixed cell for the elastic constants, 4 runs (5 atoms, 147 k-points): from 2.0 min (3 steps) to 8.2 min (6 steps) on 16 vCPUs, summing to 18 min.", "r²SCAN single point for the elastic constants, 8 runs (5 atoms): from 10 s (147 k-points) to 13 s (243 k-points) on 4 vCPUs (AMD EPYC), summing to 92 s.", "r²SCAN single point for the elastic constants, 4 runs (5 atoms, 15×15×15 k-mesh): 15 to 36 s each on 16 vCPUs (AMD EPYC), summing to 1.7 min.", "B3LYP single point for the elastic constants, 4 runs (5 atoms, 243 k-points): 54 s to 2.0 min each on 16 vCPUs, summing to 6.5 min.", "Together these used 10 vCPU-hours."]}}